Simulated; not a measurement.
{"material": "amorphous Al₀.₇B₀.₃O₁.₅ on 4H-SiC", "family": "amorphous insulators on GaN and silicon carbide", "design": {"channel": "4H-SiC", "host": "Al", "guest": "B", "share": 0.3, "nitrogen": 0}, "what": "one periodic stack of amorphous Al₀.₇B₀.₃O₁.₅ and 4H-SiC(0001), with two interfaces", "formula": "Al32B14C120H24O81Si120", "method": "Quenched from the melt with the learned potential PET-MAD, and partly relaxed in r²SCAN with the channel's inner planes held. The barriers use this stack's line-up, HSE06 edges for the channel, and dielectric-dependent PBE0 edges for the vibrating glass. The channel is two mirrored halves, whose backs are capped with hydrogen and face each other across a gap.", "check_against_measurements": {"summary": "Barriers for holes were compared with 18 photoemission values from three groups, mostly of simple oxides on GaN. A change of insulator within one group's values was 0.63 eV off, against 1.03 eV for predicting no change, but among the metal oxides alone it was hardly better than predicting no change. Barriers for electrons failed the same check (1.6 eV off, no better than no change), and oxynitrides, the interface's own dipole and the other properties are unchecked.", "properties": {"barrier for holes": {"bar": "missed, with an error in a change of 0.63 eV, where 0.5 was allowed and predicting no change gives 1.03", "least_change_taken_as_resolved": "0.65 eV"}}, "failed": {"barrier for electrons": "an error in a change of 1.63 eV, against a bar of 0.50 and 1.60 for predicting no change"}}, "known_limit": "Against 12 measured cases on GaN and SiC, ten of this method's conduction edges were within about 0.8 eV, as often high as low. MgO's was about 3 eV too low, and that of an oxide of Al and Ti 1.5 eV too high. So a change in the barrier for electrons between insulators was no better than predicting none.", "caveats": ["By our own rule, a cell is partly crystallised if its cations' strongest Bragg peak is over half a perfect crystal's. Glassy ones have 0.15 to 0.4 of it, and some lie between.", "The hybrid's gaps of these glasses can miss those of real films by about 2 eV either way. Silica's is 9.9 eV against a measured 8.9 (Afanas'ev and Stesmans, 2000), and MgO's barriers on GaN are 2.3 eV for holes and 0.1 for electrons, against a measured 1.2 and 2.8 (Supardan and colleagues, 2019)."], "against_photoemission": "This very pair wasn't compared. In the check's Al₂O₃ on 4H-SiC, the insulator's conduction edge over the channel's valence edge is 0.82 eV below one group's measured value, and the barrier for holes is 0.71 eV above one group's measured value. This design may miss by another amount.", "quench_ps": 13.8, "partly_crystallised": false, "strongest_bragg_peak_of_the_cations": 0.244, "barriers_ev": {"electrons": 1.074, "holes": 3.95}, "r2scan_gap_at_one_k_point_ev": 2.816, "largest_force_left_ev_angstrom": 0.115, "structure_from_learned_potential": {"lattice_angstrom": [[9.228, 5.328, 0.0], [-9.228, 5.328, 0.0], [0.0, 0.0, 45.778]], "sites_fractional": [["Si", 0.001, 0.4994, 0.5996], ["Si", 0.1736, 0.8396, 0.6003], ["Si", 0.0007, 0.9982, 0.5976], ["Si", 0.1692, 0.3317, 0.6016], ["Si", 0.3368, 0.6681, 0.5988], ["Si", 0.3376, 0.1682, 0.5994], ["Si", 0.5017, 0.5021, 0.5955], ["Si", 0.6728, 0.8345, 0.5966], ["Si", 0.5058, 0.0056, 0.598], ["Si", 0.6664, 0.339, 0.5998], ["Si", 0.8373, 0.668, 0.5989], ["Si", 0.8377, 0.165, 0.5979], ["C", 0.169, 0.6687, 0.5866], ["C", 0.3389, 0.0037, 0.5849], ["C", 0.1706, 0.1673, 0.586], ["C", 0.3324, 0.4996, 0.5848], ["C", 0.5042, 0.837, 0.5851], ["C", 0.5002, 0.3341, 0.5844], ["C", 0.6703, 0.6678, 0.5836], ["C", 0.8354, 0.0004, 0.5833], ["C", 0.6719, 0.1721, 0.5858], ["C", 0.8351, 0.5001, 0.5853], ["C", 0.005, 0.8333, 0.585], ["C", 0.0037, 0.3332, 0.586], ["Si", 0.1667, 0.667, 0.5445], ["Si", 0.3339, 0.0006, 0.5437], ["Si", 0.1678, 0.1672, 0.5443], ["Si", 0.3321, 0.4993, 0.5437], ["Si", 0.5004, 0.8341, 0.5436], ["Si", 0.4997, 0.3329, 0.5434], ["Si", 0.6676, 0.667, 0.543], ["Si", 0.8335, 0.0, 0.5429], ["Si", 0.6677, 0.168, 0.5439], ["Si", 0.8336, 0.4998, 0.5441], ["Si", 0.0012, 0.833, 0.5439], ["Si", 0.001, 0.3334, 0.5443], ["C", 0.1667, 0.5, 0.53], ["C", 0.3333, 0.8333, 0.53], ["C", 0.1667, 1.0, 0.53], ["C", 0.3333, 0.3333, 0.53], ["C", 0.5, 0.6667, 0.53], ["C", 0.5, 0.1667, 0.53], ["C", 0.6667, 0.5, 0.53], ["C", 0.8333, 0.8333, 0.53], ["C", 0.6667, 1.0, 0.53], ["C", 0.8333, 0.3333, 0.53], ["C", 0.0, 0.6667, 0.53], ["C", 0.0, 0.1667, 0.53], ["Si", 0.1667, 0.5, 0.4886], ["Si", 0.3333, 0.8333, 0.4886], ["Si", 0.1667, 1.0, 0.4886], ["Si", 0.3333, 0.3333, 0.4886], ["Si", 0.5, 0.6667, 0.4886], ["Si", 0.5, 0.1667, 0.4886], ["Si", 0.6667, 0.5, 0.4886], ["Si", 0.8333, 0.8333, 0.4886], ["Si", 0.6667, 1.0, 0.4886], ["Si", 0.8333, 0.3333, 0.4886], ["Si", 0.0, 0.6667, 0.4886], ["Si", 0.0, 0.1667, 0.4886], ["C", 0.1667, 0.6667, 0.4749], ["C", 0.3333, 0.0, 0.4749], ["C", 0.1667, 0.1667, 0.4749], ["C", 0.3333, 0.5, 0.4749], ["C", 0.5, 0.8333, 0.4749], ["C", 0.5, 0.3333, 0.4749], ["C", 0.6667, 0.6667, 0.4749], ["C", 0.8333, 0.0, 0.4749], ["C", 0.6667, 0.1667, 0.4749], ["C", 0.8333, 0.5, 0.4749], ["C", 0.0, 0.8333, 0.4749], ["C", 0.0, 0.3333, 0.4749], ["Si", 0.1667, 0.6667, 0.4336], ["Si", 0.3333, 0.0, 0.4336], ["Si", 0.1667, 0.1667, 0.4336], ["Si", 0.3333, 0.5, 0.4336], ["Si", 0.5, 0.8333, 0.4336], ["Si", 0.5, 0.3333, 0.4336], ["Si", 0.6667, 0.6667, 0.4336], ["Si", 0.8333, 0.0, 0.4336], ["Si", 0.6667, 0.1667, 0.4336], ["Si", 0.8333, 0.5, 0.4336], ["Si", 0.0, 0.8333, 0.4336], ["Si", 0.0, 0.3333, 0.4336], ["C", 1.0, 0.5, 0.42], ["C", 0.1667, 0.8333, 0.42], ["C", 0.0, 0.0, 0.42], ["C", 0.1667, 0.3333, 0.42], ["C", 0.3333, 0.6667, 0.42], ["C", 0.3333, 0.1667, 0.42], ["C", 0.5, 0.5, 0.42], ["C", 0.6667, 0.8333, 0.42], ["C", 0.5, 1.0, 0.42], ["C", 0.6667, 0.3333, 0.42], ["C", 0.8333, 0.6667, 0.42], ["C", 0.8333, 0.1667, 0.42], ["Si", 1.0, 0.5, 0.3786], ["Si", 0.1667, 0.8333, 0.3786], ["Si", 0.0, 0.0, 0.3786], ["Si", 0.1667, 0.3333, 0.3786], ["Si", 0.3333, 0.6667, 0.3786], ["Si", 0.3333, 0.1667, 0.3786], ["Si", 0.5, 0.5, 0.3786], ["Si", 0.6667, 0.8333, 0.3786], ["Si", 0.5, 1.0, 0.3786], ["Si", 0.6667, 0.3333, 0.3786], ["Si", 0.8333, 0.6667, 0.3786], ["Si", 0.8333, 0.1667, 0.3786], ["C", 0.1667, 0.6667, 0.3649], ["C", 0.3333, 0.0, 0.3649], ["C", 0.1667, 0.1667, 0.3649], ["C", 0.3333, 0.5, 0.3649], ["C", 0.5, 0.8333, 0.3649], ["C", 0.5, 0.3333, 0.3649], ["C", 0.6667, 0.6667, 0.3649], ["C", 0.8333, 0.0, 0.3649], ["C", 0.6667, 0.1667, 0.3649], ["C", 0.8333, 0.5, 0.3649], ["C", 0.0, 0.8333, 0.3649], ["C", 0.0, 0.3333, 0.3649], ["H", 0.1667, 0.6667, 0.3415], ["H", 0.3333, 0.0, 0.3415], ["H", 0.1667, 0.1667, 0.3415], ["H", 0.3333, 0.5, 0.3415], ["H", 0.5, 0.8333, 0.3415], ["H", 0.5, 0.3333, 0.3415], ["H", 0.6667, 0.6667, 0.3415], ["H", 0.8333, 0.0, 0.3415], ["H", 0.6667, 0.1667, 0.3415], ["H", 0.8333, 0.5, 0.3415], ["H", 0.0, 0.8333, 0.3415], ["H", 0.0, 0.3333, 0.3415], ["Si", 0.0015, 0.5052, 0.0015], ["Si", 0.1682, 0.8402, 0.0001], ["Si", 0.9974, 0.0024, 0.9997], ["Si", 0.1659, 0.3343, 0.9993], ["Si", 0.3241, 0.6636, 0.0001], ["Si", 0.3324, 0.169, 0.9993], ["Si", 0.4957, 0.501, 0.9978], ["Si", 0.6637, 0.835, 0.9996], ["Si", 0.4981, 0.0024, 0.9993], ["Si", 0.6649, 0.3364, 0.0005], ["Si", 0.8373, 0.671, 0.998], ["Si", 0.8323, 0.1721, 0.0024], ["C", 0.1646, 0.671, 0.0145], ["C", 0.3335, 0.0037, 0.0144], ["C", 0.165, 0.1681, 0.0133], ["C", 0.3316, 0.5015, 0.0136], ["C", 0.4949, 0.8319, 0.0125], ["C", 0.498, 0.3365, 0.0132], ["C", 0.6669, 0.667, 0.0117], ["C", 0.8309, 0.0026, 0.0142], ["C", 0.664, 0.1685, 0.0142], ["C", 0.8343, 0.504, 0.0135], ["C", 0.9992, 0.8359, 0.0132], ["C", 0.0018, 0.3383, 0.014], ["Si", 0.1665, 0.6677, 0.0554], ["Si", 0.3334, 0.0008, 0.055], ["Si", 0.1666, 0.1668, 0.0546], ["Si", 0.3334, 0.5002, 0.0547], ["Si", 0.4988, 0.8329, 0.0544], ["Si", 0.4993, 0.3339, 0.0545], ["Si", 0.6668, 0.6663, 0.054], ["Si", 0.8329, 0.0002, 0.0551], ["Si", 0.6655, 0.1666, 0.0552], ["Si", 0.8336, 0.5012, 0.055], ["Si", 0.9997, 0.8336, 0.0546], ["Si", 0.0009, 0.3344, 0.0553], ["C", 0.1667, 0.5, 0.0686], ["C", 0.3333, 0.8333, 0.0686], ["C", 0.1667, 1.0, 0.0686], ["C", 0.3333, 0.3333, 0.0686], ["C", 0.5, 0.6667, 0.0686], ["C", 0.5, 0.1667, 0.0686], ["C", 0.6667, 0.5, 0.0686], ["C", 0.8333, 0.8333, 0.0686], ["C", 0.6667, 1.0, 0.0686], ["C", 0.8333, 0.3333, 0.0686], ["C", 0.0, 0.6667, 0.0686], ["C", 0.0, 0.1667, 0.0686], ["Si", 0.1667, 0.5, 0.11], ["Si", 0.3333, 0.8333, 0.11], ["Si", 0.1667, 1.0, 0.11], ["Si", 0.3333, 0.3333, 0.11], ["Si", 0.5, 0.6667, 0.11], ["Si", 0.5, 0.1667, 0.11], ["Si", 0.6667, 0.5, 0.11], ["Si", 0.8333, 0.8333, 0.11], ["Si", 0.6667, 1.0, 0.11], ["Si", 0.8333, 0.3333, 0.11], ["Si", 0.0, 0.6667, 0.11], ["Si", 0.0, 0.1667, 0.11], ["C", 0.1667, 0.6667, 0.1238], ["C", 0.3333, 0.0, 0.1238], ["C", 0.1667, 0.1667, 0.1238], ["C", 0.3333, 0.5, 0.1238], ["C", 0.5, 0.8333, 0.1238], ["C", 0.5, 0.3333, 0.1238], ["C", 0.6667, 0.6667, 0.1238], ["C", 0.8333, 0.0, 0.1238], ["C", 0.6667, 0.1667, 0.1238], ["C", 0.8333, 0.5, 0.1238], ["C", 0.0, 0.8333, 0.1238], ["C", 0.0, 0.3333, 0.1238], ["Si", 0.1667, 0.6667, 0.165], ["Si", 0.3333, 0.0, 0.165], ["Si", 0.1667, 0.1667, 0.165], ["Si", 0.3333, 0.5, 0.165], ["Si", 0.5, 0.8333, 0.165], ["Si", 0.5, 0.3333, 0.165], ["Si", 0.6667, 0.6667, 0.165], ["Si", 0.8333, 0.0, 0.165], ["Si", 0.6667, 0.1667, 0.165], ["Si", 0.8333, 0.5, 0.165], ["Si", 0.0, 0.8333, 0.165], ["Si", 0.0, 0.3333, 0.165], ["C", 1.0, 0.5, 0.1786], ["C", 0.1667, 0.8333, 0.1786], ["C", 0.0, 0.0, 0.1786], ["C", 0.1667, 0.3333, 0.1786], ["C", 0.3333, 0.6667, 0.1786], ["C", 0.3333, 0.1667, 0.1786], ["C", 0.5, 0.5, 0.1786], ["C", 0.6667, 0.8333, 0.1786], ["C", 0.5, 1.0, 0.1786], ["C", 0.6667, 0.3333, 0.1786], ["C", 0.8333, 0.6667, 0.1786], ["C", 0.8333, 0.1667, 0.1786], ["Si", 1.0, 0.5, 0.22], ["Si", 0.1667, 0.8333, 0.22], ["Si", 0.0, 0.0, 0.22], ["Si", 0.1667, 0.3333, 0.22], ["Si", 0.3333, 0.6667, 0.22], ["Si", 0.3333, 0.1667, 0.22], ["Si", 0.5, 0.5, 0.22], ["Si", 0.6667, 0.8333, 0.22], ["Si", 0.5, 1.0, 0.22], ["Si", 0.6667, 0.3333, 0.22], ["Si", 0.8333, 0.6667, 0.22], ["Si", 0.8333, 0.1667, 0.22], ["C", 0.1667, 0.6667, 0.2338], ["C", 0.3333, 0.0, 0.2338], ["C", 0.1667, 0.1667, 0.2338], ["C", 0.3333, 0.5, 0.2338], ["C", 0.5, 0.8333, 0.2338], ["C", 0.5, 0.3333, 0.2338], ["C", 0.6667, 0.6667, 0.2338], ["C", 0.8333, 0.0, 0.2338], ["C", 0.6667, 0.1667, 0.2338], ["C", 0.8333, 0.5, 0.2338], ["C", 0.0, 0.8333, 0.2338], ["C", 0.0, 0.3333, 0.2338], ["H", 0.1667, 0.6667, 0.2572], ["H", 0.3333, 0.0, 0.2572], ["H", 0.1667, 0.1667, 0.2572], ["H", 0.3333, 0.5, 0.2572], ["H", 0.5, 0.8333, 0.2572], ["H", 0.5, 0.3333, 0.2572], ["H", 0.6667, 0.6667, 0.2572], ["H", 0.8333, 0.0, 0.2572], ["H", 0.6667, 0.1667, 0.2572], ["H", 0.8333, 0.5, 0.2572], ["H", 0.0, 0.8333, 0.2572], ["H", 0.0, 0.3333, 0.2572], ["O", 0.5086, 0.6641, 0.7795], ["O", 0.0324, 0.469, 0.7478], ["O", 0.6967, 0.976, 0.6774], ["O", 0.6738, 0.8229, 0.6333], ["Al", 0.6819, 0.1096, 0.6561], ["O", 0.2961, 0.4216, 0.9047], ["O", 0.5315, 0.1563, 0.7706], ["O", 0.2533, 0.7776, 0.8658], ["Al", 0.2163, 0.4276, 0.8113], ["O", 0.6473, 0.5199, 0.6818], ["O", 0.8391, 0.8672, 0.9125], ["O", 0.7935, 0.6324, 0.8511], ["O", 0.6694, 0.8437, 0.9644], ["O", 0.9972, 0.4925, 0.6348], ["Al", 0.1758, 0.3411, 0.876], ["B", 0.0682, 0.9028, 0.8006], ["B", 0.416, 0.8809, 0.7479], ["Al", 0.5043, 0.3635, 0.654], ["Al", 0.3049, 0.0701, 0.7165], ["Al", 0.3365, 0.0083, 0.9499], ["Al", 0.8853, 0.6332, 0.8167], ["O", 0.0078, 0.7517, 0.895], ["Al", 0.5003, 0.5177, 0.7013], ["O", 0.362, 0.672, 0.6339], ["Al", 0.837, 0.6458, 0.6707], ["O", 0.3081, 0.1783, 0.7459], ["O", 0.543, 0.1691, 0.8947], ["O", 0.3099, 0.9827, 0.911], ["B", 0.9228, 0.9839, 0.8279], ["O", 0.4444, 0.2297, 0.8122], ["B", 0.5943, 0.221, 0.6991], ["O", 0.3774, 0.8394, 0.7746], ["O", 0.8304, 0.4007, 0.8691], ["Al", 0.2101, 0.2791, 0.7489], ["O", 0.0211, 0.1024, 0.6813], ["Al", 0.9313, 0.3815, 0.8384], ["O", 0.3126, 0.9115, 0.7292], ["O", 0.1682, 0.337, 0.9639], ["O", 0.4888, 0.0081, 0.964], ["Al", 0.8241, 0.9481, 0.945], ["O", 0.4747, 0.4953, 0.9624], ["O", 0.1794, 0.3523, 0.7168], ["Al", 0.5383, 0.8545, 0.6958], ["O", 0.9501, 0.575, 0.6797], ["O", 0.3313, 0.1589, 0.9637], ["Al", 0.8802, 0.7343, 0.9238], ["O", 0.4735, 0.5071, 0.7385], ["O", 0.0254, 0.3667, 0.8052], ["O", 0.511, 0.6807, 0.6859], ["O", 0.3602, 0.1727, 0.6363], ["O", 0.8263, 0.1374, 0.6341], ["O", 0.706, 0.4711, 0.8141], ["B", 0.6395, 0.264, 0.7536], ["Al", 0.4512, 0.768, 0.7997], ["O", 0.1828, 0.851, 0.9645], ["Al", 0.3856, 0.2757, 0.8452], ["O", 0.8551, 0.6659, 0.9614], ["O", 0.8302, 0.944, 0.8508], ["O", 0.2596, 0.3366, 0.8394], ["Al", 0.118, 0.4857, 0.7162], ["Al", 0.8234, 0.4629, 0.9442], ["O", 0.0026, 0.5801, 0.8312], ["O", 0.0699, 0.1517, 0.7711], ["O", 0.8312, 0.666, 0.6336], ["O", 0.9774, 0.9891, 0.6318], ["Al", 0.7252, 0.0435, 0.8337], ["B", 0.6673, 0.5072, 0.8414], ["O", 0.7881, 0.5429, 0.9136], ["O", 0.3683, 0.3669, 0.6798], ["Al", 0.9226, 0.3425, 0.7715], ["O", 0.1587, 0.6538, 0.9223], ["Al", 0.1843, 0.6301, 0.8448], ["O", 0.7569, 0.1084, 0.8711], ["Al", 0.6354, 0.2784, 0.8044], ["Al", 0.3526, 0.1214, 0.781], ["O", 0.9587, 0.769, 0.7922], ["Al", 0.8698, 0.0326, 0.8867], ["B", 0.1564, 0.6153, 0.9498], ["O", 0.6789, 0.3522, 0.9656], ["O", 0.6993, 0.228, 0.683], ["B", 0.0008, 0.4996, 0.6646], ["O", 0.0385, 0.9674, 0.8242], ["O", 0.7518, 0.2304, 0.8229], ["O", 0.6437, 0.3425, 0.635], ["O", 0.5663, 0.9077, 0.8213], ["O", 0.0117, 0.5242, 0.9634], ["O", 0.4482, 0.1491, 0.6893], ["O", 0.0603, 0.4254, 0.6797], ["Al", 0.3185, 0.4208, 0.9412], ["O", 0.1631, 0.988, 0.6919], ["O", 0.8205, 0.083, 0.9232], ["B", 0.3989, 0.1024, 0.8907], ["O", 0.0427, 0.1697, 0.8827], ["O", 0.1711, 0.3255, 0.6367], ["O", 0.7563, 0.3534, 0.771], ["O", 0.5274, 0.8918, 0.7318], ["O", 0.8777, 0.0514, 0.807], ["O", 0.8405, 0.1933, 0.9672], ["B", 0.2952, 0.8096, 0.7059], ["Al", 0.8756, 0.5789, 0.8795], ["O", 0.3024, 0.4216, 0.7765], ["O", 0.2962, 0.6188, 0.8178], ["B", 0.4377, 0.5415, 0.7648], ["O", 0.3305, 0.1387, 0.8708], ["O", 0.8197, 0.3047, 0.9235], ["O", 0.2395, 0.6716, 0.7112], ["O", 0.5055, 0.5096, 0.632], ["O", 0.1998, 0.9655, 0.7887], ["O", 0.3817, 0.8781, 0.6816], ["B", 0.0329, 0.9784, 0.6852], ["Al", 0.5106, 0.6678, 0.6473], ["O", 0.2021, 0.8688, 0.6353], ["Al", 0.3501, 0.005, 0.6548], ["Al", 0.1621, 0.3049, 0.6755], ["Al", 0.8444, 0.9702, 0.6566], ["O", 0.5146, 0.0254, 0.6354], ["O", 0.5462, 0.4333, 0.8554], ["B", 0.935, 0.1195, 0.7792], ["B", 0.828, 0.1965, 0.9383], ["Al", 0.7234, 0.2359, 0.8887], ["O", 0.9012, 0.8477, 0.6809], ["Al", 0.192, 0.7971, 0.8986], ["O", 0.1035, 0.4458, 0.8588], ["O", 0.621, 0.2872, 0.7258], ["O", 0.8522, 0.1591, 0.7643], ["O", 0.2797, 0.6378, 0.9645], ["O", 0.9797, 0.9929, 0.9645]]}, "structure_after_r2scan": {"lattice_angstrom": [[9.228, 5.328, 0.0], [-9.228, 5.328, 0.0], [0.0, 0.0, 45.778]], "sites_fractional": [["Si", 0.0001, 0.4967, 0.5998], ["Si", 0.1721, 0.8369, 0.6005], ["Si", 0.9989, 0.9952, 0.5978], ["Si", 0.1673, 0.3284, 0.6015], ["Si", 0.3353, 0.6652, 0.5988], ["Si", 0.3364, 0.1654, 0.5993], ["Si", 0.5004, 0.4994, 0.5953], ["Si", 0.6711, 0.8317, 0.5964], ["Si", 0.5048, 0.0023, 0.5976], ["Si", 0.6658, 0.3363, 0.5996], ["Si", 0.836, 0.6652, 0.599], ["Si", 0.8361, 0.1624, 0.598], ["C", 0.1677, 0.6663, 0.5868], ["C", 0.3377, 0.0009, 0.585], ["C", 0.1689, 0.1642, 0.5861], ["C", 0.3311, 0.4969, 0.5848], ["C", 0.5028, 0.8343, 0.585], ["C", 0.4993, 0.332, 0.5844], ["C", 0.6692, 0.6653, 0.5837], ["C", 0.8342, 0.9982, 0.5834], ["C", 0.6707, 0.1695, 0.5857], ["C", 0.8348, 0.4981, 0.5855], ["C", 0.0037, 0.8311, 0.5852], ["C", 0.0023, 0.331, 0.5862], ["Si", 0.1664, 0.6666, 0.5445], ["Si", 0.3337, 0.0001, 0.5437], ["Si", 0.1675, 0.1666, 0.5443], ["Si", 0.3317, 0.4987, 0.5437], ["Si", 0.5003, 0.8337, 0.5435], ["Si", 0.4995, 0.3326, 0.5433], ["Si", 0.6675, 0.6667, 0.543], ["Si", 0.8333, 0.9996, 0.5429], ["Si", 0.6677, 0.1677, 0.5439], ["Si", 0.8336, 0.4995, 0.5441], ["Si", 0.001, 0.8325, 0.544], ["Si", 0.0007, 0.3328, 0.5443], ["C", 0.1667, 0.5, 0.53], ["C", 0.3333, 0.8333, 0.53], ["C", 0.1667, 1.0, 0.53], ["C", 0.3333, 0.3333, 0.53], ["C", 0.5, 0.6667, 0.53], ["C", 0.5, 0.1667, 0.53], ["C", 0.6667, 0.5, 0.53], ["C", 0.8333, 0.8333, 0.53], ["C", 0.6667, 1.0, 0.53], ["C", 0.8333, 0.3333, 0.53], ["C", 0.0, 0.6667, 0.53], ["C", 0.0, 0.1667, 0.53], ["Si", 0.1667, 0.5, 0.4886], ["Si", 0.3333, 0.8333, 0.4886], ["Si", 0.1667, 1.0, 0.4886], ["Si", 0.3333, 0.3333, 0.4886], ["Si", 0.5, 0.6667, 0.4886], ["Si", 0.5, 0.1667, 0.4886], ["Si", 0.6667, 0.5, 0.4886], ["Si", 0.8333, 0.8333, 0.4886], ["Si", 0.6667, 1.0, 0.4886], ["Si", 0.8333, 0.3333, 0.4886], ["Si", 0.0, 0.6667, 0.4886], ["Si", 0.0, 0.1667, 0.4886], ["C", 0.1667, 0.6667, 0.4749], ["C", 0.3333, 0.0, 0.4749], ["C", 0.1667, 0.1667, 0.4749], ["C", 0.3333, 0.5, 0.4749], ["C", 0.5, 0.8333, 0.4749], ["C", 0.5, 0.3333, 0.4749], ["C", 0.6667, 0.6667, 0.4749], ["C", 0.8333, 0.0, 0.4749], ["C", 0.6667, 0.1667, 0.4749], ["C", 0.8333, 0.5, 0.4749], ["C", 0.0, 0.8333, 0.4749], ["C", 0.0, 0.3333, 0.4749], ["Si", 0.1667, 0.6667, 0.4336], ["Si", 0.3333, 0.0, 0.4336], ["Si", 0.1667, 0.1667, 0.4336], ["Si", 0.3333, 0.5, 0.4336], ["Si", 0.5, 0.8333, 0.4336], ["Si", 0.5, 0.3333, 0.4336], ["Si", 0.6667, 0.6667, 0.4336], ["Si", 0.8333, 0.0, 0.4336], ["Si", 0.6667, 0.1667, 0.4336], ["Si", 0.8333, 0.5, 0.4336], ["Si", 0.0, 0.8333, 0.4336], ["Si", 0.0, 0.3333, 0.4336], ["C", 1.0, 0.5, 0.42], ["C", 0.1667, 0.8333, 0.42], ["C", 0.0, 0.0, 0.42], ["C", 0.1667, 0.3333, 0.42], ["C", 0.3333, 0.6667, 0.42], ["C", 0.3333, 0.1667, 0.42], ["C", 0.5, 0.5, 0.42], ["C", 0.6667, 0.8333, 0.42], ["C", 0.5, 1.0, 0.42], ["C", 0.6667, 0.3333, 0.42], ["C", 0.8333, 0.6667, 0.42], ["C", 0.8333, 0.1667, 0.42], ["Si", 1.0, 0.5, 0.3786], ["Si", 0.1667, 0.8333, 0.3786], ["Si", 0.0, 0.0, 0.3786], ["Si", 0.1667, 0.3333, 0.3786], ["Si", 0.3333, 0.6667, 0.3786], ["Si", 0.3333, 0.1667, 0.3786], ["Si", 0.5, 0.5, 0.3786], ["Si", 0.6667, 0.8333, 0.3786], ["Si", 0.5, 1.0, 0.3786], ["Si", 0.6667, 0.3333, 0.3786], ["Si", 0.8333, 0.6667, 0.3786], ["Si", 0.8333, 0.1667, 0.3786], ["C", 0.1667, 0.6667, 0.3649], ["C", 0.3333, 0.0, 0.3649], ["C", 0.1667, 0.1667, 0.3649], ["C", 0.3333, 0.5, 0.3649], ["C", 0.5, 0.8333, 0.3649], ["C", 0.5, 0.3333, 0.3649], ["C", 0.6667, 0.6667, 0.3649], ["C", 0.8333, 0.0, 0.3649], ["C", 0.6667, 0.1667, 0.3649], ["C", 0.8333, 0.5, 0.3649], ["C", 0.0, 0.8333, 0.3649], ["C", 0.0, 0.3333, 0.3649], ["H", 0.1667, 0.6667, 0.3415], ["H", 0.3333, 0.0, 0.3415], ["H", 0.1667, 0.1667, 0.3415], ["H", 0.3333, 0.5, 0.3415], ["H", 0.5, 0.8333, 0.3415], ["H", 0.5, 0.3333, 0.3415], ["H", 0.6667, 0.6667, 0.3415], ["H", 0.8333, 0.0, 0.3415], ["H", 0.6667, 0.1667, 0.3415], ["H", 0.8333, 0.5, 0.3415], ["H", 0.0, 0.8333, 0.3415], ["H", 0.0, 0.3333, 0.3415], ["Si", 0.0001, 0.5026, 0.0019], ["Si", 0.1655, 0.8382, 0.0001], ["Si", 0.9966, 0.0002, 0.0002], ["Si", 0.1652, 0.3326, 0.9995], ["Si", 0.3234, 0.6623, 0.0003], ["Si", 0.3311, 0.1701, 0.9999], ["Si", 0.4943, 0.4973, 0.9978], ["Si", 0.6625, 0.8328, 0.9998], ["Si", 0.4978, 0.0025, 0.9994], ["Si", 0.6649, 0.3344, 0.0006], ["Si", 0.8354, 0.6701, 0.998], ["Si", 0.8315, 0.1685, 0.0026], ["C", 0.1631, 0.6699, 0.0144], ["C", 0.3321, 0.0037, 0.0138], ["C", 0.1643, 0.1665, 0.0136], ["C", 0.3311, 0.5005, 0.0135], ["C", 0.4942, 0.8317, 0.0123], ["C", 0.498, 0.3341, 0.0133], ["C", 0.6648, 0.6649, 0.0117], ["C", 0.8302, 0.0004, 0.0144], ["C", 0.664, 0.1669, 0.0142], ["C", 0.8333, 0.5029, 0.0134], ["C", 0.9981, 0.8342, 0.0135], ["C", 0.0005, 0.3359, 0.0139], ["Si", 0.166, 0.6674, 0.0554], ["Si", 0.3331, 0.001, 0.0549], ["Si", 0.1665, 0.1665, 0.0548], ["Si", 0.3334, 0.5001, 0.0546], ["Si", 0.4988, 0.8328, 0.0544], ["Si", 0.4993, 0.3333, 0.0547], ["Si", 0.6663, 0.6657, 0.054], ["Si", 0.8328, 0.9997, 0.0552], ["Si", 0.6655, 0.1662, 0.0552], ["Si", 0.8335, 0.5011, 0.0549], ["Si", 0.9994, 0.8331, 0.0547], ["Si", 0.0007, 0.3341, 0.0553], ["C", 0.1667, 0.5, 0.0686], ["C", 0.3333, 0.8333, 0.0686], ["C", 0.1667, 1.0, 0.0686], ["C", 0.3333, 0.3333, 0.0686], ["C", 0.5, 0.6667, 0.0686], ["C", 0.5, 0.1667, 0.0686], ["C", 0.6667, 0.5, 0.0686], ["C", 0.8333, 0.8333, 0.0686], ["C", 0.6667, 1.0, 0.0686], ["C", 0.8333, 0.3333, 0.0686], ["C", 0.0, 0.6667, 0.0686], ["C", 0.0, 0.1667, 0.0686], ["Si", 0.1667, 0.5, 0.11], ["Si", 0.3333, 0.8333, 0.11], ["Si", 0.1667, 1.0, 0.11], ["Si", 0.3333, 0.3333, 0.11], ["Si", 0.5, 0.6667, 0.11], ["Si", 0.5, 0.1667, 0.11], ["Si", 0.6667, 0.5, 0.11], ["Si", 0.8333, 0.8333, 0.11], ["Si", 0.6667, 1.0, 0.11], ["Si", 0.8333, 0.3333, 0.11], ["Si", 0.0, 0.6667, 0.11], ["Si", 0.0, 0.1667, 0.11], ["C", 0.1667, 0.6667, 0.1238], ["C", 0.3333, 0.0, 0.1238], ["C", 0.1667, 0.1667, 0.1238], ["C", 0.3333, 0.5, 0.1238], ["C", 0.5, 0.8333, 0.1238], ["C", 0.5, 0.3333, 0.1238], ["C", 0.6667, 0.6667, 0.1238], ["C", 0.8333, 0.0, 0.1238], ["C", 0.6667, 0.1667, 0.1238], ["C", 0.8333, 0.5, 0.1238], ["C", 0.0, 0.8333, 0.1238], ["C", 0.0, 0.3333, 0.1238], ["Si", 0.1667, 0.6667, 0.165], ["Si", 0.3333, 0.0, 0.165], ["Si", 0.1667, 0.1667, 0.165], ["Si", 0.3333, 0.5, 0.165], ["Si", 0.5, 0.8333, 0.165], ["Si", 0.5, 0.3333, 0.165], ["Si", 0.6667, 0.6667, 0.165], ["Si", 0.8333, 0.0, 0.165], ["Si", 0.6667, 0.1667, 0.165], ["Si", 0.8333, 0.5, 0.165], ["Si", 0.0, 0.8333, 0.165], ["Si", 0.0, 0.3333, 0.165], ["C", 1.0, 0.5, 0.1786], ["C", 0.1667, 0.8333, 0.1786], ["C", 0.0, 0.0, 0.1786], ["C", 0.1667, 0.3333, 0.1786], ["C", 0.3333, 0.6667, 0.1786], ["C", 0.3333, 0.1667, 0.1786], ["C", 0.5, 0.5, 0.1786], ["C", 0.6667, 0.8333, 0.1786], ["C", 0.5, 1.0, 0.1786], ["C", 0.6667, 0.3333, 0.1786], ["C", 0.8333, 0.6667, 0.1786], ["C", 0.8333, 0.1667, 0.1786], ["Si", 1.0, 0.5, 0.22], ["Si", 0.1667, 0.8333, 0.22], ["Si", 0.0, 0.0, 0.22], ["Si", 0.1667, 0.3333, 0.22], ["Si", 0.3333, 0.6667, 0.22], ["Si", 0.3333, 0.1667, 0.22], ["Si", 0.5, 0.5, 0.22], ["Si", 0.6667, 0.8333, 0.22], ["Si", 0.5, 1.0, 0.22], ["Si", 0.6667, 0.3333, 0.22], ["Si", 0.8333, 0.6667, 0.22], ["Si", 0.8333, 0.1667, 0.22], ["C", 0.1667, 0.6667, 0.2338], ["C", 0.3333, 0.0, 0.2338], ["C", 0.1667, 0.1667, 0.2338], ["C", 0.3333, 0.5, 0.2338], ["C", 0.5, 0.8333, 0.2338], ["C", 0.5, 0.3333, 0.2338], ["C", 0.6667, 0.6667, 0.2338], ["C", 0.8333, 0.0, 0.2338], ["C", 0.6667, 0.1667, 0.2338], ["C", 0.8333, 0.5, 0.2338], ["C", 0.0, 0.8333, 0.2338], ["C", 0.0, 0.3333, 0.2338], ["H", 0.1667, 0.6667, 0.2572], ["H", 0.3333, 0.0, 0.2572], ["H", 0.1667, 0.1667, 0.2572], ["H", 0.3333, 0.5, 0.2572], ["H", 0.5, 0.8333, 0.2572], ["H", 0.5, 0.3333, 0.2572], ["H", 0.6667, 0.6667, 0.2572], ["H", 0.8333, 0.0, 0.2572], ["H", 0.6667, 0.1667, 0.2572], ["H", 0.8333, 0.5, 0.2572], ["H", 0.0, 0.8333, 0.2572], ["H", 0.0, 0.3333, 0.2572], ["O", 0.5039, 0.6413, 0.7804], ["O", 0.0312, 0.4498, 0.7488], ["O", 0.6937, 0.9692, 0.6777], ["O", 0.6704, 0.8183, 0.6333], ["Al", 0.6792, 0.1021, 0.6561], ["O", 0.2873, 0.3459, 0.9068], ["O", 0.5279, 0.1283, 0.7722], ["O", 0.2603, 0.7632, 0.8674], ["Al", 0.2156, 0.4083, 0.8119], ["O", 0.6414, 0.5062, 0.6817], ["O", 0.8368, 0.8493, 0.9125], ["O", 0.7967, 0.6132, 0.8527], ["O", 0.6689, 0.8401, 0.9646], ["O", 0.9962, 0.4863, 0.6351], ["Al", 0.1736, 0.3085, 0.877], ["B", 0.0696, 0.8877, 0.8032], ["B", 0.4054, 0.8554, 0.7481], ["Al", 0.5032, 0.359, 0.6532], ["Al", 0.2899, 0.0438, 0.7183], ["Al", 0.3327, 0.0088, 0.9501], ["Al", 0.8921, 0.6155, 0.8187], ["O", 0.0099, 0.7397, 0.895], ["Al", 0.4946, 0.5052, 0.701], ["O", 0.3604, 0.668, 0.6339], ["Al", 0.8295, 0.6343, 0.6705], ["O", 0.3037, 0.1579, 0.7476], ["O", 0.5394, 0.1605, 0.8956], ["O", 0.3079, 0.9734, 0.9113], ["B", 0.9142, 0.962, 0.8291], ["O", 0.4502, 0.2195, 0.8123], ["B", 0.5755, 0.1984, 0.6998], ["O", 0.3637, 0.8073, 0.7745], ["O", 0.8303, 0.3786, 0.87], ["Al", 0.2038, 0.2582, 0.7491], ["O", 0.0112, 0.09, 0.6815], ["Al", 0.9358, 0.361, 0.8404], ["O", 0.3028, 0.8867, 0.7296], ["O", 0.1688, 0.3261, 0.9642], ["O", 0.4863, 0.0135, 0.9641], ["Al", 0.8258, 0.9311, 0.9454], ["O", 0.4698, 0.4733, 0.9627], ["O", 0.171, 0.3312, 0.717], ["Al", 0.5375, 0.8445, 0.696], ["O", 0.942, 0.5629, 0.68], ["O", 0.3267, 0.1689, 0.9621], ["Al", 0.8799, 0.7176, 0.9239], ["O", 0.4665, 0.4902, 0.7382], ["O", 0.0251, 0.3506, 0.8064], ["O", 0.5108, 0.6713, 0.6858], ["O", 0.3611, 0.1687, 0.6362], ["O", 0.8234, 0.1336, 0.6341], ["O", 0.7135, 0.4527, 0.8155], ["B", 0.6313, 0.2351, 0.7545], ["Al", 0.4445, 0.7452, 0.7999], ["O", 0.1799, 0.8543, 0.9644], ["Al", 0.3884, 0.2606, 0.8453], ["O", 0.8532, 0.6711, 0.9617], ["O", 0.8138, 0.9155, 0.8507], ["O", 0.2608, 0.3181, 0.8396], ["Al", 0.1114, 0.466, 0.7165], ["Al", 0.825, 0.4378, 0.9438], ["O", 0.007, 0.5637, 0.8353], ["O", 0.0646, 0.1307, 0.7717], ["O", 0.8279, 0.6604, 0.6338], ["O", 0.9735, 0.9826, 0.632], ["Al", 0.7164, 0.0195, 0.8344], ["B", 0.6719, 0.4884, 0.8425], ["O", 0.7978, 0.5273, 0.9143], ["O", 0.3633, 0.3565, 0.6793], ["Al", 0.9205, 0.3239, 0.7725], ["O", 0.1548, 0.6382, 0.9221], ["Al", 0.1908, 0.611, 0.8477], ["O", 0.7359, 0.0754, 0.8724], ["Al", 0.6377, 0.2597, 0.8052], ["Al", 0.3535, 0.1058, 0.7822], ["O", 0.9644, 0.7523, 0.7946], ["Al", 0.8565, 0.0057, 0.8868], ["B", 0.1554, 0.6033, 0.9499], ["O", 0.6789, 0.3449, 0.9656], ["O", 0.6819, 0.2131, 0.6832], ["B", 0.9941, 0.4884, 0.6649], ["O", 0.0327, 0.9497, 0.8261], ["O", 0.7528, 0.2105, 0.8241], ["O", 0.6432, 0.3383, 0.6348], ["O", 0.5593, 0.8882, 0.8206], ["O", 0.0092, 0.5145, 0.9634], ["O", 0.4291, 0.1241, 0.6903], ["O", 0.0488, 0.4094, 0.6801], ["Al", 0.3154, 0.3408, 0.9439], ["O", 0.1375, 0.9669, 0.6973], ["O", 0.8267, 0.068, 0.9235], ["B", 0.3961, 0.0879, 0.8905], ["O", 0.0228, 0.1437, 0.8775], ["O", 0.1676, 0.3187, 0.6368], ["O", 0.7506, 0.329, 0.771], ["O", 0.5201, 0.8725, 0.7324], ["O", 0.872, 0.0301, 0.8077], ["O", 0.8387, 0.183, 0.9672], ["B", 0.2896, 0.789, 0.7053], ["Al", 0.8854, 0.5617, 0.8801], ["O", 0.2968, 0.4007, 0.7766], ["O", 0.2953, 0.5977, 0.8194], ["B", 0.4319, 0.5211, 0.7648], ["O", 0.3286, 0.1161, 0.8691], ["O", 0.8164, 0.2836, 0.9231], ["O", 0.2341, 0.6509, 0.7105], ["O", 0.5032, 0.505, 0.632], ["O", 0.2036, 0.9537, 0.7924], ["O", 0.3792, 0.8622, 0.6818], ["B", 0.0163, 0.9637, 0.6873], ["Al", 0.5078, 0.6624, 0.6471], ["O", 0.2005, 0.8656, 0.6357], ["Al", 0.3524, 0.0, 0.654], ["Al", 0.1566, 0.2902, 0.6751], ["Al", 0.8388, 0.9605, 0.6563], ["O", 0.5131, 0.0188, 0.6352], ["O", 0.5488, 0.4163, 0.856], ["B", 0.9303, 0.0988, 0.7801], ["B", 0.8287, 0.1791, 0.9384], ["Al", 0.7162, 0.2136, 0.8889], ["O", 0.8857, 0.8347, 0.6812], ["Al", 0.1939, 0.7861, 0.8994], ["O", 0.1088, 0.4265, 0.8613], ["O", 0.6024, 0.2568, 0.7273], ["O", 0.8486, 0.1406, 0.7654], ["O", 0.2781, 0.6396, 0.9651], ["O", 0.9832, 0.9919, 0.9649]]}, "definitions": "The barrier for holes is the channel's valence edge less the insulator's, and that for electrons is the insulator's conduction edge less the channel's. By our own rule, the glass's valence edge passes over one filled level for every 20 anions, which in oxides usually puts it 0.2 to 0.7 eV under the highest, and with nitrogen can put it further. Its conduction edge passes over up to as many empty levels that are spread over fewer than ten atoms.", "run_times": ["r²SCAN and HSE06 on the channel's crystal (8 atoms): 8 s on 16 vCPUs (Intel Xeon).", "melt, quench and vibrations of the glass with PET-MAD, 6 runs (125 atoms): 1,975 to 2,068 s each on 4 vCPUs (AMD EPYC).", "r²SCAN relaxation of the glass in the DFT code, 6 runs (125 atoms): 173 to 475 s each on 16 vCPUs (AMD EPYC, Intel Xeon).", "levels of the glass in the DFT code, once with HSE06 and twice with dielectric-dependent PBE0, 6 runs (125 atoms): 209 to 806 s each on 16 vCPUs (AMD EPYC).", "melt and quench of the insulator on the channel with PET-MAD, 10 runs (295 atoms): 1,276 to 2,030 s each on 16 vCPUs (AMD EPYC).", "r²SCAN relaxation of the stack in the DFT code, 10 runs (391 atoms): 127 to 866 s each on 16 vCPUs (AMD EPYC, Intel Xeon)."]}